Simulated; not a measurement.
{"formula": "Ti4Nb4Al", "space_group": "Fmmm", "property": "relaxed structure and formation energy", "method": {"name": "r²SCAN", "program": "dft", "known_error": "On alloys and other crystals with few anions or none in our tests, it missed measured formation enthalpies by 0.05 eV per atom and volumes by 1.5% on average. Its competing phases and elements may have used any of our builds. Put on one zero, their energies agreed within 0.13 meV per atom in nine of ten, but about one magnetic run in fifty ended in another state."}, "notes": ["A learned potential took the relaxation's first steps, and DFT finished it. No distortion of lower symmetry was looked for, except any that an order of spins or orbitals brings, so the crystal may be unstable against one.", "The hull is built from a list of measured and predicted phases of these elements, in the same method. Most of those were relaxed by a learned potential and then loosely by DFT, which in a few left the potential's cell as it was.", "In our tests the cohesive energies of 22 transition metals missed by 0.4 eV per atom on average, and a compound carries its elements' errors in proportion.", "The states at the Fermi level are averaged over about 0.1 eV.", "A label such as Ti1 counts that element's sites, in the structure's order.", "The formation energy is relative to ω-Ti (lower in r²SCAN than its usual form), bcc Nb and fcc Al.", "Our list of phases has no other structure of this formula, so none was compared.", "r²SCAN can give a metal moments that are too large, or that the real one lacks, and can choose the wrong order."], "structure": {"cell": {"a": 4.585, "b": 9.699, "c": 14.239}, "sites": [["Ti", "8h", 0, 0.3293, 0], ["Ti", "8i", 0, 0, 0.3302], ["Nb", "16m", 0, 0.1686, 0.1652], ["Al", "4a", 0, 0, 0]], "relaxed_in": "r²SCAN", "before_relaxation": {"source": "a calculated one from the Alexandria database", "space_group": "Fmmm", "cell": {"a": 4.482, "b": 9.953, "c": 14.095}, "sites": [["Ti", "8h", 0, 0.3374, 0], ["Ti", "8i", 0, 0, 0.3279], ["Nb", "16m", 0, 0.1708, 0.163], ["Al", "4a", 0, 0, 0]]}}, "values": {"formation_energy_eV_per_atom": -0.049, "energy_above_hull_meV_per_atom": 84, "cohesive_energy_eV_per_atom": 5.39, "band_gap_eV": 0.0, "states_at_fermi_level_per_eV_per_atom": 1.0, "unenhanced_sommerfeld_coefficient_mJ_per_K2_per_mol_of_atoms": 2.36, "density_g_per_cm3": 6.19, "volume_Å3_per_atom": 17.59, "magnetic_order": "antiferromagnetic", "kind_of_order_is_decided_in_this_method": true, "net_moment_μB_per_formula_unit": 0.0, "dimensions_of_bonding": 3, "is_polar": false, "nearest_neighbours_Å": {"Ti–Ti": 2.76, "Nb–Nb": 2.78, "Ti–Nb": 2.82, "Ti–Al": 2.83}, "neighbours": {"Ti1": "5 Ti (2 at 2.76, 2 at 2.93 and 1 at 3.31 Å), 6 Nb (2 at 2.82 and 4 at 3.28 Å) and 3 Al (2 at 2.83 and 1 at 3.19 Å)", "Ti2": "8 Nb (4 at 2.82, 2 at 2.86 and 2 at 3.21 Å), 4 Ti (2 at 2.93 and 2 at 3.24 Å) and 2 Al at 3.33 Å", "Nb": "6 Nb (3 at 2.78 to 2.89 and 3 at 3.27 to 3.33 Å), 7 Ti (4 at 2.82 to 2.86 and 3 at 3.21 to 3.28 Å) and 1 Al at 2.86 Å", "Al": "10 Ti (4 at 2.83, 2 at 3.19 and 4 at 3.33 Å) and 4 Nb at 2.86 Å"}, "lowest_mixture_of_other_formulas": [{"formula": "Ti2NbAl", "space_group": "Cmcm", "share_of_atoms": 0.444, "formation_energy_eV_per_atom": -0.3, "structure_is_from": "the Materials Project"}, {"formula": "Nb", "share_of_atoms": 0.333}, {"formula": "Ti", "share_of_atoms": 0.222}], "energy_above_that_mixture_meV_per_atom": 84}, "run_times": {"relaxation_and_ground_state": ["The learned potential PET-MAD, first guess at the structure, which DFT may not use (9 atoms): 13 s on 4 vCPUs (Intel Xeon).", "r²SCAN single point, 6 runs (9 atoms): from 13 s (240 k-points, light settings) to 53 s (240 k-points, spin-polarised, light settings) on 4 vCPUs (Intel Xeon), summing to 3.2 min.", "r²SCAN single point, 15 runs (spin-polarised): from 9 s (18 atoms, 120 k-points, light settings) to 76 s (18 atoms, 128 k-points, light settings) on 16 vCPUs, summing to 7.3 min.", "r²SCAN relaxation, 2 runs (spin-polarised): 23 s (18 atoms, 120 k-points, 6 steps) and 33 s (9 atoms, 240 k-points, 7 steps) on 16 vCPUs.", "r²SCAN single point (9 atoms, 240 k-points, spin-polarised, light settings): 4.4 min on 4 vCPUs (Intel Xeon).", "r²SCAN single point, 2 runs (spin-polarised, light settings): 69 s (9 atoms, 240 k-points) and 2.8 min (18 atoms, 120 k-points) on 16 vCPUs.", "r²SCAN single point with band energies (18 atoms, 324 k-points, bands at 147 k-points, spin-polarised): 1.7 min on 16 vCPUs (Intel Xeon).", "Together these used 4.2 vCPU-hours."]}}